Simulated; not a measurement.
{"material": "amorphous Si₂₀Ge₁₉As₁₅Te₄₆", "family": "selector and phase-change alloys", "design": {"base": "Te", "second": "Si", "second_percent": 20, "third": "Ge", "third_percent": 19, "fourth": "As", "fourth_percent": 15}, "nominal_atomic_percent": {"As": 15.0, "Ge": 19.0, "Si": 20.0, "Te": 46.0}, "method": "One cell of this glass, which learned potentials quenched from the melt and DFT then relaxed. One cell's values scatter about the glass's. The melts were cooled under a load, which was chosen to bring six trial glasses near their measured densities. So fast a quench leaves more disorder than a real glass has, and the composition may really crystallise or unmix. VASP then calculated the cells in r²SCAN+rVV10 at one k-point, without spin. A cell counts as relaxed if no force is over 0.15 eV/Å. A learned potential proposes how the ions follow a strain or a field, and directions in which it slides are pinned. That can leave one cell's modulus a fifth too high. The moduli are Voigt's averages, an upper bound. Neighbours are counted within 0.4 Å of the sum of their covalent radii but not across four-membered rings, and their means are over the atoms. The mean bond length averages each kind of bond's median. The formation energy is from the elements' crystals and molecules, whose runs had their own cutoff and k-meshes, with no correction. The electrons' responses are plain r²SCAN's. The spectrum is of independent electrons on a finer mesh, with the empty bands raised by HSE06's shift. Tauc's line is fitted where α is 100,000 to 400,000 per cm. The index is at 1550 nm, from that spectrum alone. The index leaves out the defects' absorption, below the Tauc gap or under 0.25 eV in r²SCAN. A nearly gapless cell's index can be a fifth from the others'.", "check_against_measurements": {"summary": "Against measurements on chalcogenide films and glasses, this method's mean error, and its root-mean-square error in a change, were: density 3% low and 4% (32 cases, and 1 with no value); Young's modulus 14% low and 20% (32 cases); index 7% high and 11% (18 cases); dielectric constant κ 4% high and 24% (8 cases, and 2 with no value); Tauc gap 22% low and 29% (27 cases). Over amorphous materials of all sorts, they were 1% high and 2% for 50 bond lengths, and 1% high and 13% for 53 coordination numbers. Between like materials the Tauc gap did no better than predicting no change. There were too few cases to judge dielectric constant κ. No formation energy or thermal conductivity was compared.", "properties": {"density": {"bar": "met", "least_change_taken_as_resolved": "10%"}, "Young's modulus": {"bar": "missed, with an error in a change of 20%, against a bar of 13% and 44% for predicting no change", "least_change_taken_as_resolved": "22%"}, "refractive index": {"bar": "missed, with an error in a change of 11%, against a bar of 3.5% and 22% for predicting no change", "least_change_taken_as_resolved": "13%"}, "mean bond length": {"bar": "missed, with an error in a change of 2.7% among films, against a bar of 2% and 22% for predicting no change", "least_change_taken_as_resolved": "4%"}, "mean coordination number": {"bar": "missed, with an error in a change of 13% (15% among films), against a bar of 10% and 69% for predicting no change", "least_change_taken_as_resolved": "17%"}}, "failed": {"Tauc gap, between like materials": "an error in a change of 29%, against a bar of 9% and 24% for predicting no change"}}, "doubts": ["Its gap in r²SCAN is under 0.25 eV on the spectrum's finer mesh, and defect levels often inflate such a cell's ε∞, which here is 12.5."], "atoms_in_the_cell": {"As": 14, "Ge": 19, "Si": 20, "Te": 46}, "density_g_per_cm3": 4.779, "youngs_modulus_gpa": 25.088, "mean_coordination": 2.909, "mean_bond_length_angstrom": 2.566, "formation_energy_ev_per_atom": 0.061, "static_dielectric_constant": 18.212, "refractive_index": 3.882, "tauc_gap_ev": 0.659, "bulk_modulus_gpa": 18.843, "shear_modulus_gpa": 9.814, "electronic_dielectric_constant": 12.541, "hse06_gap_between_levels_at_gamma_ev": 0.649, "failures": [], "structure_from_the_learned_potential": {"cubic_cell_side_angstrom": 14.457, "positions_angstrom": {"As": [[5.347, 9.266, 0.767], [12.707, 8.313, 9.069], [5.429, 1.888, 8.206], [1.666, 7.153, 8.107], [5.585, 10.188, 3.068], [8.149, 0.43, 5.303], [7.767, 6.394, 13.584], [10.707, 12.669, 7.88], [9.493, 3.447, 3.115], [11.387, 4.199, 4.526], [3.842, 6.565, 3.354], [10.428, 11.948, 2.684], [2.544, 9.342, 5.399], [3.806, 10.415, 8.725]], "Ge": [[12.24, 0.467, 4.525], [10.507, 7.804, 12.53], [1.063, 3.345, 8.607], [10.77, 5.478, 13.537], [3.463, 1.282, 10.784], [9.808, 2.042, 11.478], [0.192, 9.143, 7.684], [6.061, 4.2, 7.093], [0.159, 3.252, 13.026], [3.388, 11.351, 2.921], [4.073, 6.036, 11.933], [9.421, 7.691, 10.258], [10.413, 8.232, 2.887], [2.055, 0.872, 0.65], [11.532, 10.929, 0.206], [10.93, 6.607, 4.684], [12.259, 4.015, 10.43], [1.372, 4.495, 0.583], [3.632, 12.823, 12.893]], "Si": [[11.349, 10.933, 6.324], [3.388, 1.787, 7.044], [11.618, 8.665, 7.026], [6.152, 0.281, 6.627], [4.291, 7.105, 1.096], [8.043, 2.773, 4.933], [3.337, 9.463, 10.809], [0.013, 0.868, 1.944], [12.675, 4.589, 2.564], [7.503, 8.185, 0.659], [9.463, 14.066, 2.139], [7.257, 7.13, 11.307], [10.751, 1.454, 2.895], [3.468, 8.485, 7.405], [9.234, 14.105, 14.28], [1.737, 7.78, 3.68], [11.838, 10.188, 10.188], [4.614, 8.514, 4.452], [6.663, 14.386, 11.657], [12.461, 12.756, 3.576]], "Te": [[2.156, 3.788, 11.097], [12.686, 9.403, 12.476], [2.179, 10.617, 12.702], [8.975, 2.139, 13.93], [9.702, 4.505, 10.551], [8.755, 3.568, 7.157], [7.113, 14.291, 2.957], [5.642, 5.165, 0.021], [6.069, 5.278, 10.156], [13.577, 11.304, 5.209], [2.646, 4.185, 6.698], [12.756, 12.423, 9.524], [8.558, 0.297, 10.044], [9.352, 10.358, 9.936], [5.115, 12.916, 10.308], [11.183, 13.111, 13.09], [3.828, 13.376, 1.184], [1.345, 11.318, 8.757], [13.281, 7.548, 5.405], [12.452, 2.365, 1.064], [2.096, 6.936, 14.276], [1.32, 0.772, 8.14], [11.697, 0.564, 7.035], [2.931, 12.207, 5.356], [5.797, 3.659, 4.374], [0.618, 5.012, 3.139], [13.321, 5.528, 12.298], [5.753, 7.769, 6.596], [7.156, 12.849, 13.621], [5.416, 1.892, 12.539], [4.096, 0.448, 4.95], [1.503, 9.756, 2.046], [13.95, 12.9, 1.564], [13.234, 4.456, 8.094], [12.38, 1.543, 11.247], [9.271, 10.98, 4.831], [1.543, 0.119, 12.619], [7.974, 7.137, 2.86], [12.068, 6.67, 1.239], [0.22, 1.376, 4.382], [3.416, 2.966, 1.271], [5.456, 8.783, 12.056], [9.611, 7.171, 6.861], [1.829, 7.449, 10.678], [9.102, 9.731, 13.873], [6.56, 12.57, 7.764]]}}, "structure_relaxed_by_dft": {"cubic_cell_side_angstrom": 14.547, "positions_angstrom": {"As": [[5.41, 9.395, 0.743], [12.885, 8.318, 9.254], [5.41, 2.024, 8.306], [1.624, 7.327, 8.015], [5.701, 10.348, 2.997], [8.137, 0.521, 5.392], [7.869, 6.484, 13.669], [10.766, 12.584, 7.878], [9.526, 3.425, 3.151], [11.435, 4.155, 4.58], [3.837, 6.745, 3.359], [10.394, 11.976, 2.71], [2.627, 9.519, 5.313], [3.858, 10.486, 8.735]], "Ge": [[12.171, 0.359, 4.578], [10.649, 7.887, 12.76], [1.0, 3.392, 8.726], [11.017, 5.555, 13.801], [3.406, 1.287, 10.888], [9.798, 2.022, 11.553], [0.123, 9.361, 7.71], [5.989, 4.377, 7.139], [0.116, 3.357, 13.133], [3.499, 11.54, 2.812], [4.145, 6.008, 12.064], [9.623, 7.644, 10.455], [10.579, 8.195, 2.808], [1.979, 0.916, 0.66], [11.571, 10.962, 0.433], [11.03, 6.602, 4.692], [12.248, 4.093, 10.511], [1.432, 4.619, 0.432], [3.657, 12.923, 12.911]], "Si": [[11.537, 10.854, 6.372], [3.371, 1.856, 7.139], [11.791, 8.624, 7.178], [6.117, 0.431, 6.708], [4.333, 7.272, 1.142], [8.034, 2.859, 4.982], [3.403, 9.459, 10.792], [14.487, 0.881, 2.047], [12.837, 4.418, 2.648], [7.555, 8.283, 0.655], [9.352, 14.093, 2.208], [7.363, 7.143, 11.385], [10.683, 1.374, 2.944], [3.467, 8.627, 7.343], [9.181, 14.105, 14.414], [1.64, 7.964, 3.595], [11.986, 10.205, 10.302], [4.673, 8.683, 4.392], [6.689, 14.44, 11.634], [12.469, 12.761, 3.59]], "Te": [[2.169, 3.792, 11.241], [12.795, 9.502, 12.645], [2.226, 10.696, 12.652], [8.962, 2.053, 14.034], [9.686, 4.565, 10.672], [8.696, 3.717, 7.213], [7.03, 14.394, 3.084], [5.702, 5.334, 0.03], [6.217, 5.163, 10.372], [13.689, 11.277, 5.167], [2.544, 4.235, 6.765], [12.819, 12.467, 9.548], [8.677, 0.182, 10.108], [9.484, 10.321, 10.031], [5.102, 13.062, 10.215], [11.272, 13.223, 13.417], [3.934, 13.638, 1.118], [1.421, 11.481, 8.759], [13.36, 7.448, 5.531], [12.408, 2.236, 1.124], [2.163, 7.081, 14.352], [1.282, 0.808, 8.188], [11.635, 0.464, 7.082], [3.046, 12.278, 5.301], [5.841, 3.848, 4.37], [0.782, 4.487, 2.998], [13.416, 5.622, 12.337], [5.798, 7.956, 6.589], [7.137, 12.826, 13.559], [5.406, 1.808, 12.64], [4.082, 0.567, 5.043], [1.577, 9.975, 1.989], [14.072, 12.986, 1.632], [13.272, 4.549, 8.188], [12.38, 1.592, 11.234], [9.52, 10.585, 4.81], [1.467, 0.071, 12.745], [8.065, 7.238, 2.846], [12.449, 6.574, 1.357], [0.085, 1.239, 4.526], [3.49, 3.004, 0.851], [5.472, 8.722, 12.126], [9.663, 7.269, 6.847], [1.884, 7.446, 10.601], [9.201, 9.844, 14.015], [6.582, 12.755, 7.8]]}}, "run_times": ["melt and quench on a learned NEP in LAMMPS, and an anneal on PET-MAD-S 1.6, 6 runs (95 to 101 atoms): 695 to 1,445 s each on 4 vCPUs (AMD EPYC, Intel Xeon).", "r²SCAN+rVV10 relaxation in VASP, 6 runs (95 to 101 atoms): 507 to 1,463 s each on 16 vCPUs (AMD EPYC, Intel Xeon).", "r²SCAN response to a field in VASP, with no result: 81 s on 16 vCPUs (AMD EPYC).", "r²SCAN+rVV10 elastic constants in VASP, 6 runs (95 to 101 atoms): 637 to 1,037 s each on 16 vCPUs (AMD EPYC, Intel Xeon).", "HSE06 levels in VASP, 4 runs (95 to 101 atoms): 148 to 309 s each on 16 vCPUs (AMD EPYC).", "r²SCAN optical spectrum in VASP, 4 runs (95 to 101 atoms): 394 to 666 s each on 16 vCPUs (AMD EPYC, Intel Xeon).", "r²SCAN response to a field in VASP, 3 runs (99 to 101 atoms): 1,749 to 3,674 s each on 16 vCPUs (AMD EPYC, Intel Xeon).", "r²SCAN+rVV10 force constants in VASP, 3 runs (99 to 101 atoms): 508 to 576 s each on 16 vCPUs (AMD EPYC)."]}